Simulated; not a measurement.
{"formula": "BaSn(OH)6", "space_group": "P2_1/c", "property": "large polarons", "method": {"name": "r²SCAN, by Fröhlich's model and Feynman's solution of it, from the band masses, the Born charges and the vibrations at Γ", "program": "dft", "known_error": "In our tests on six simple semiconductors and halides, the electrons' coupling lay within 20% of the value that follows from measurements in five (listed by Devreese, arXiv:cond-mat/0004497) and was half of it in CuCl (whose measured phonon we took from memory), and holes, edges of d or f bands and compounds of Pb, Bi or Po weren't tested."}, "notes": ["Spin–orbit coupling is left out. Where an edge is made of the levels of Sn, other than s levels, it can change that carrier's mass severalfold, and the other values change with the mass.", "Masses are in electron masses, at the polar phonons' energy from each band edge, and α is the Fröhlich coupling. The model leaves out short-range forces, which can trap a carrier whatever its α.", "Here k is in the reciprocal vectors of the cell that is given.", "The remaining notes are on the crystal's structure and ground state.", "The gap in r²SCAN is typically 20 to 30% too narrow, by our tests."], "caution": "Some of these results are doubtful; see the notes after them.", "structure": {"cell": {"a": 9.361, "b": 6.38, "c": 11.023, "beta": 118.27}, "sites": [["Ba", "4e", 0.1792, 0.0036, 0.7174], ["Sn", "2a", 0, 0, 0], ["Sn", "2d", 0.5, 0, 0.5], ["O", "4e", 0.0432, 0.5965, 0.693], ["O", "4e", 0.0901, 0.7123, 0.9807], ["O", "4e", 0.2213, 0.1486, 0.0818], ["O", "4e", 0.2873, 0.1585, 0.3944], ["O", "4e", 0.3726, 0.717, 0.455], ["O", "4e", 0.4946, 0.0214, 0.6886], ["H", "4e", 0.1309, 0.512, 0.7635], ["H", "4e", 0.1848, 0.7289, 0.9663], ["H", "4e", 0.261, 0.2211, 0.4632], ["H", "4e", 0.3088, 0.0713, 0.1569], ["H", "4e", 0.4241, 0.6223, 0.5319], ["H", "4e", 0.4904, 0.1696, 0.7051]], "relaxed_in": "r²SCAN", "starting_structure": "a measured one from the Crystallography Open Database"}, "values": {"electron_frohlich_coupling": 3.17, "electron_polaron_binding_meV": 145, "electron_polaron_mass_m_e": 0.91, "hole_frohlich_coupling": null, "hole_polaron_binding_meV": null, "hole_polaron_mass_m_e": null, "mean_longitudinal_polar_phonon_meV": 44}, "ground_state": {"method": "r²SCAN", "program": "dft", "energy_above_hull_meV_per_atom": 0, "magnetic_order": "none"}, "notes_on_the_results": {"notes": ["ε∞ is 2.81 and ε₀ is 9.07, and 1/ε∞ − 1/ε₀, as a mean over directions, is 0.242. The longitudinal polar modes that screen most lie between 13 and 102 meV. One mean stands for them only roughly.", "Electrons, at Γ: the conductivity mass is 0.46, and α uses ⟨√m⟩² = 0.46. Summed over the polar modes, α is 3.17, and with a mean phonon of 44 meV the length √(ħ/2mω) is 13.7 Å. The polaron is bound by 145 meV, and its mass is 0.91.", "Holes, at the zone-boundary point k = (0.5, 0.5, −0.5): the conductivity mass is 6.3, and α uses ⟨√m⟩² = 9.9, over 2 bands. Summed over the polar modes, α is 14.96, and with a mean phonon of 43 meV the length √(ħ/2mω) is 3.0 Å. The polaron is bound by 1150 meV, and its mass is 15000. With the band's anisotropy, the coupling is taken to add to the polaron's mass as α = 19.35 would in a round band. The bands' mixing, which is left out, would make the polaron heavier. By direction and band, the masses run from about 2.6 to 74 or more, so one mass stands for them only roughly. The polaron's binding and mass are unsure, since so strongly coupled a carrier may well trap itself and hop, which a large polaron's model doesn't describe. None of these numbers for the holes counts as a value, since in r²SCAN another valley at Γ, or a flat stretch of the band, lies within 0.05 eV of their edge, and the model leaves that out.", "The lowest vibration at Γ, at 36 cm⁻¹, is too near zero to tell whether the crystal would distort."]}, "run_times": {"this_property": ["r²SCAN DFPT Γ-point phonons, permittivity and Born charges with their ground state (56 atoms, 18 k-points, further k-points of its own for the field's response): 3.2 min on 16 vCPUs (Intel Xeon).", "r²SCAN single point with band energies, 4 runs (56 atoms, 18 k-points): from 7 s (bands at 5 k-points) to 56 s (bands at 105 k-points) on 16 vCPUs (Intel Xeon), summing to 2.2 min.", "Together these used 86 vCPU-minutes."]}}